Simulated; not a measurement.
{"series": "on Si(100)-(2×1), with one NH₂ and one H on each dimer, and every NH₂ on the same side of the row: a precursor of Si binds at N–H and loses Cl as HCl", "what_changes": "the rest of the precursor", "about": "These values are gathered from the members' own records, and the series may have further members that aren't given here. A pair of members is compared in the methods that have both. The methods disagree on it if two put it in opposite orders, each by more than any stated margin, and it's otherwise too close to tell if one is within that margin. Signs are counted likewise. A percentage is null where the mean size is within the margin. Agreement between methods doesn't show that they're right.", "quantities": [{"quantity": "the barrier from the lowest earlier minimum on the surface to the saddle, in eV", "methods_and_checks": ["Plane-wave PAW DFT on slabs in VASP 6.6.1, with no zero-point terms. A learned potential proposed the structures, r²SCAN+rVV10 converged them, and any other method is a single point on those. This sort of step missed our check against measurements. Against 4 measured apparent activation energies, of silanes with silica's OH and of water with Al–CH₃, with zero-point terms added, r²SCAN+rVV10 was off by 0.27 eV on average (31% of their mean size), and too low in 2. On the same structures the error was 0.26 eV (30%) in HSE06-D3(BJ), 0.28 eV (33%) in rev-vdW-DF2, 0.48 eV (56%) in RPBE. Of 5 differences over 0.3 eV between those cases, r²SCAN+rVV10 had the right sign in 3, and was off by 0.45 eV (55%) on average. One reference was measured in supercritical CO₂, and one is our slope through two measured rates. No barrier of a metal precursor, or on a nitride, was checked. As a rough test of energies, one molecule's ligand exchanges in r²SCAN+rVV10 released this share of a whole cycle's measured heat, which includes the film's condensation: 72% for Al₂O₃. These checks, and any counts of repeated searches, are from calculations in our DFT code, another code. On our DFT code's structures for 81 cases, VASP's barriers and energies differed from that code's by a mean 0.016 eV in r²SCAN+rVV10 (1.4% of their mean size), by 0.009 eV or less in HSE06-D3(BJ) and RPBE (under 1%), and by 0.031 eV in rev-vdW-DF2 (3%). In the 38 quickest of 64 cases that were repeated whole, r²SCAN+rVV10's values differed by a median 0.013 eV (1%). But three of those searches ended with another path or site, and had values up to fourfold, or 1.5 eV, apart. RPBE has no dispersion term, so can put a state that dispersion binds, as it does a large adsorbed molecule, far too high. The methods' agreement is therefore also counted without it. A value “on a cluster” is a hybrid's on the slab, corrected to the named method on a cluster that is cut from it, and so isn't independent of that hybrid's."], "members": [{"member": "SiCl₄", "note": "Its own record lists a doubt.", "r²SCAN+rVV10": 0.22, "CCSD(T) on a cluster": 0.25, "HSE06-D3(BJ)": 0.24, "rev-vdW-DF2": 0.21, "RPBE": 1.12, "ωB97M-V on a cluster": 0.22}, {"member": "Si₂Cl₆", "r²SCAN+rVV10": 0.24, "HSE06-D3(BJ)": 0.26, "rev-vdW-DF2": 0.2, "RPBE": 0.82, "ωB97M-V on a cluster": 0.35}], "agreement": {"margin": 0.03, "all methods but CCSD(T) on a cluster and RPBE and ωB97M-V on a cluster": {"on_each_member's_sign": {"agree": 2, "disagree": 0}, "on_each_pair's_order": {"agree": 0, "disagree": 0, "too_close_to_tell": 1}}, "all methods": {"on_each_member's_sign": {"agree": 2, "disagree": 0}, "on_each_pair's_order": {"agree": 0, "disagree": 1}}, "HSE06-D3(BJ) against r²SCAN+rVV10": {"on_each_member's_sign": {"agree": 2, "disagree": 0}, "on_each_pair's_order": {"agree": 0, "disagree": 0, "too_close_to_tell": 1}, "mean_difference": 0.02, "mean_absolute_difference_as_percent_of_the_mean_size": 8.7, "mean_absolute_difference_in_changes_between_members_as_percent_of_their_mean_size": null}, "rev-vdW-DF2 against r²SCAN+rVV10": {"on_each_member's_sign": {"agree": 2, "disagree": 0}, "on_each_pair's_order": {"agree": 0, "disagree": 0, "too_close_to_tell": 1}, "mean_difference": -0.025, "mean_absolute_difference_as_percent_of_the_mean_size": 10.9, "mean_absolute_difference_in_changes_between_members_as_percent_of_their_mean_size": null}, "RPBE against r²SCAN+rVV10": {"on_each_member's_sign": {"agree": 2, "disagree": 0}, "on_each_pair's_order": {"agree": 0, "disagree": 0, "too_close_to_tell": 1}, "mean_difference": 0.74, "mean_absolute_difference_as_percent_of_the_mean_size": 321.7, "mean_absolute_difference_in_changes_between_members_as_percent_of_their_mean_size": null}, "ωB97M-V on a cluster against r²SCAN+rVV10": {"on_each_member's_sign": {"agree": 2, "disagree": 0}, "on_each_pair's_order": {"agree": 0, "disagree": 0, "too_close_to_tell": 1}, "mean_difference": 0.055, "mean_absolute_difference_as_percent_of_the_mean_size": 23.9, "mean_absolute_difference_in_changes_between_members_as_percent_of_their_mean_size": null}}}, {"quantity": "the largest rise on the whole way from the reactants to the products, any desorption included, in eV", "methods_and_checks": ["Plane-wave PAW DFT on slabs in VASP 6.6.1, with no zero-point terms. A learned potential proposed the structures, r²SCAN+rVV10 converged them, and any other method is a single point on those. This sort of step missed our check against measurements. Against 4 measured apparent activation energies, of silanes with silica's OH and of water with Al–CH₃, with zero-point terms added, r²SCAN+rVV10 was off by 0.27 eV on average (31% of their mean size), and too low in 2. On the same structures the error was 0.26 eV (30%) in HSE06-D3(BJ), 0.28 eV (33%) in rev-vdW-DF2, 0.48 eV (56%) in RPBE. Of 5 differences over 0.3 eV between those cases, r²SCAN+rVV10 had the right sign in 3, and was off by 0.45 eV (55%) on average. One reference was measured in supercritical CO₂, and one is our slope through two measured rates. No barrier of a metal precursor, or on a nitride, was checked. As a rough test of energies, one molecule's ligand exchanges in r²SCAN+rVV10 released this share of a whole cycle's measured heat, which includes the film's condensation: 72% for Al₂O₃. These checks, and any counts of repeated searches, are from calculations in our DFT code, another code. On our DFT code's structures for 81 cases, VASP's barriers and energies differed from that code's by a mean 0.016 eV in r²SCAN+rVV10 (1.4% of their mean size), by 0.009 eV or less in HSE06-D3(BJ) and RPBE (under 1%), and by 0.031 eV in rev-vdW-DF2 (3%). In the 38 quickest of 64 cases that were repeated whole, r²SCAN+rVV10's values differed by a median 0.013 eV (1%). But three of those searches ended with another path or site, and had values up to fourfold, or 1.5 eV, apart. RPBE has no dispersion term, so can put a state that dispersion binds, as it does a large adsorbed molecule, far too high. The methods' agreement is therefore also counted without it. A value “on a cluster” is a hybrid's on the slab, corrected to the named method on a cluster that is cut from it, and so isn't independent of that hybrid's."], "members": [{"member": "SiCl₄", "note": "Its own record lists a doubt.", "r²SCAN+rVV10": 0.24, "CCSD(T) on a cluster": 0.25, "HSE06-D3(BJ)": 0.25, "rev-vdW-DF2": 0.23, "RPBE": 1.31, "ωB97M-V on a cluster": 0.22}, {"member": "Si₂Cl₆", "r²SCAN+rVV10": 0.8, "HSE06-D3(BJ)": 0.81, "rev-vdW-DF2": 0.83, "RPBE": 1.36, "ωB97M-V on a cluster": 0.84}], "agreement": {"margin": 0.03, "all methods but CCSD(T) on a cluster and RPBE and ωB97M-V on a cluster": {"on_each_member's_sign": {"agree": 2, "disagree": 0}, "on_each_pair's_order": {"agree": 1, "disagree": 0}}, "all methods": {"on_each_member's_sign": {"agree": 2, "disagree": 0}, "on_each_pair's_order": {"agree": 1, "disagree": 0}}, "HSE06-D3(BJ) against r²SCAN+rVV10": {"on_each_member's_sign": {"agree": 2, "disagree": 0}, "on_each_pair's_order": {"agree": 1, "disagree": 0}, "mean_difference": 0.01, "mean_absolute_difference_as_percent_of_the_mean_size": 1.9, "mean_absolute_difference_in_changes_between_members_as_percent_of_their_mean_size": 0.0}, "rev-vdW-DF2 against r²SCAN+rVV10": {"on_each_member's_sign": {"agree": 2, "disagree": 0}, "on_each_pair's_order": {"agree": 1, "disagree": 0}, "mean_difference": 0.01, "mean_absolute_difference_as_percent_of_the_mean_size": 3.8, "mean_absolute_difference_in_changes_between_members_as_percent_of_their_mean_size": 7.1}, "RPBE against r²SCAN+rVV10": {"on_each_member's_sign": {"agree": 2, "disagree": 0}, "on_each_pair's_order": {"agree": 1, "disagree": 0}, "mean_difference": 0.815, "mean_absolute_difference_as_percent_of_the_mean_size": 156.7, "mean_absolute_difference_in_changes_between_members_as_percent_of_their_mean_size": 91.1}, "ωB97M-V on a cluster against r²SCAN+rVV10": {"on_each_member's_sign": {"agree": 2, "disagree": 0}, "on_each_pair's_order": {"agree": 1, "disagree": 0}, "mean_difference": 0.01, "mean_absolute_difference_as_percent_of_the_mean_size": 5.8, "mean_absolute_difference_in_changes_between_members_as_percent_of_their_mean_size": 10.7}}}, {"quantity": "the saddle's energy from the gas, in eV", "methods_and_checks": ["Plane-wave PAW DFT on slabs in VASP 6.6.1, with no zero-point terms. A learned potential proposed the structures, r²SCAN+rVV10 converged them, and any other method is a single point on those. This sort of step missed our check against measurements. Against 4 measured apparent activation energies, of silanes with silica's OH and of water with Al–CH₃, with zero-point terms added, r²SCAN+rVV10 was off by 0.27 eV on average (31% of their mean size), and too low in 2. On the same structures the error was 0.26 eV (30%) in HSE06-D3(BJ), 0.28 eV (33%) in rev-vdW-DF2, 0.48 eV (56%) in RPBE. Of 5 differences over 0.3 eV between those cases, r²SCAN+rVV10 had the right sign in 3, and was off by 0.45 eV (55%) on average. One reference was measured in supercritical CO₂, and one is our slope through two measured rates. No barrier of a metal precursor, or on a nitride, was checked. As a rough test of energies, one molecule's ligand exchanges in r²SCAN+rVV10 released this share of a whole cycle's measured heat, which includes the film's condensation: 72% for Al₂O₃. These checks, and any counts of repeated searches, are from calculations in our DFT code, another code. On our DFT code's structures for 81 cases, VASP's barriers and energies differed from that code's by a mean 0.016 eV in r²SCAN+rVV10 (1.4% of their mean size), by 0.009 eV or less in HSE06-D3(BJ) and RPBE (under 1%), and by 0.031 eV in rev-vdW-DF2 (3%). In the 38 quickest of 64 cases that were repeated whole, r²SCAN+rVV10's values differed by a median 0.013 eV (1%). But three of those searches ended with another path or site, and had values up to fourfold, or 1.5 eV, apart. RPBE has no dispersion term, so can put a state that dispersion binds, as it does a large adsorbed molecule, far too high. The methods' agreement is therefore also counted without it. A value “on a cluster” is a hybrid's on the slab, corrected to the named method on a cluster that is cut from it, and so isn't independent of that hybrid's."], "members": [{"member": "SiCl₄", "note": "Its own record lists a doubt.", "r²SCAN+rVV10": -0.11, "CCSD(T) on a cluster": -0.17, "HSE06-D3(BJ)": -0.24, "rev-vdW-DF2": -0.14, "RPBE": 1.31, "ωB97M-V on a cluster": -0.24}, {"member": "Si₂Cl₆", "r²SCAN+rVV10": -0.33, "HSE06-D3(BJ)": -0.5, "rev-vdW-DF2": -0.37, "RPBE": 1.36, "ωB97M-V on a cluster": -0.5}], "agreement": {"margin": 0.03, "all methods but CCSD(T) on a cluster and RPBE and ωB97M-V on a cluster": {"on_each_member's_sign": {"agree": 2, "disagree": 0}, "on_each_pair's_order": {"agree": 1, "disagree": 0}}, "all methods": {"on_each_member's_sign": {"agree": 0, "disagree": 2}, "on_each_pair's_order": {"agree": 0, "disagree": 1}}, "HSE06-D3(BJ) against r²SCAN+rVV10": {"on_each_member's_sign": {"agree": 2, "disagree": 0}, "on_each_pair's_order": {"agree": 1, "disagree": 0}, "mean_difference": -0.15, "mean_absolute_difference_as_percent_of_the_mean_size": 68.2, "mean_absolute_difference_in_changes_between_members_as_percent_of_their_mean_size": 18.2}, "rev-vdW-DF2 against r²SCAN+rVV10": {"on_each_member's_sign": {"agree": 2, "disagree": 0}, "on_each_pair's_order": {"agree": 1, "disagree": 0}, "mean_difference": -0.035, "mean_absolute_difference_as_percent_of_the_mean_size": 15.9, "mean_absolute_difference_in_changes_between_members_as_percent_of_their_mean_size": 4.5}, "RPBE against r²SCAN+rVV10": {"on_each_member's_sign": {"agree": 0, "disagree": 2}, "on_each_pair's_order": {"agree": 0, "disagree": 1}, "mean_difference": 1.56, "mean_absolute_difference_as_percent_of_the_mean_size": 706.8, "mean_absolute_difference_in_changes_between_members_as_percent_of_their_mean_size": 122.7}, "ωB97M-V on a cluster against r²SCAN+rVV10": {"on_each_member's_sign": {"agree": 2, "disagree": 0}, "on_each_pair's_order": {"agree": 1, "disagree": 0}, "mean_difference": -0.15, "mean_absolute_difference_as_percent_of_the_mean_size": 68.2, "mean_absolute_difference_in_changes_between_members_as_percent_of_their_mean_size": 18.2}}}, {"quantity": "the adsorption energy, in eV"}, {"quantity": "the reaction energy, in eV", "methods_and_checks": ["Plane-wave PAW DFT on slabs in VASP 6.6.1, with no zero-point terms. A learned potential proposed the structures, r²SCAN+rVV10 converged them, and any other method is a single point on those. This sort of step missed our check against measurements. Against 4 measured apparent activation energies, of silanes with silica's OH and of water with Al–CH₃, with zero-point terms added, r²SCAN+rVV10 was off by 0.27 eV on average (31% of their mean size), and too low in 2. On the same structures the error was 0.26 eV (30%) in HSE06-D3(BJ), 0.28 eV (33%) in rev-vdW-DF2, 0.48 eV (56%) in RPBE. Of 5 differences over 0.3 eV between those cases, r²SCAN+rVV10 had the right sign in 3, and was off by 0.45 eV (55%) on average. One reference was measured in supercritical CO₂, and one is our slope through two measured rates. No barrier of a metal precursor, or on a nitride, was checked. As a rough test of energies, one molecule's ligand exchanges in r²SCAN+rVV10 released this share of a whole cycle's measured heat, which includes the film's condensation: 72% for Al₂O₃. These checks, and any counts of repeated searches, are from calculations in our DFT code, another code. On our DFT code's structures for 81 cases, VASP's barriers and energies differed from that code's by a mean 0.016 eV in r²SCAN+rVV10 (1.4% of their mean size), by 0.009 eV or less in HSE06-D3(BJ) and RPBE (under 1%), and by 0.031 eV in rev-vdW-DF2 (3%). In the 38 quickest of 64 cases that were repeated whole, r²SCAN+rVV10's values differed by a median 0.013 eV (1%). But three of those searches ended with another path or site, and had values up to fourfold, or 1.5 eV, apart. RPBE has no dispersion term, so can put a state that dispersion binds, as it does a large adsorbed molecule, far too high. The methods' agreement is therefore also counted without it. A value “on a cluster” is a hybrid's on the slab, corrected to the named method on a cluster that is cut from it, and so isn't independent of that hybrid's."], "members": [{"member": "SiCl₄", "note": "Its own record lists a doubt.", "r²SCAN+rVV10": -0.16, "CCSD(T) on a cluster": -0.35, "HSE06-D3(BJ)": -0.3, "rev-vdW-DF2": -0.18, "RPBE": 0.48, "ωB97M-V on a cluster": -0.32}, {"member": "Si₂Cl₆", "r²SCAN+rVV10": -0.23, "HSE06-D3(BJ)": -0.42, "rev-vdW-DF2": -0.26, "RPBE": 0.61, "ωB97M-V on a cluster": -0.41}], "agreement": {"margin": 0.03, "all methods but CCSD(T) on a cluster and RPBE and ωB97M-V on a cluster": {"on_each_member's_sign": {"agree": 2, "disagree": 0}, "on_each_pair's_order": {"agree": 1, "disagree": 0}}, "all methods": {"on_each_member's_sign": {"agree": 0, "disagree": 2}, "on_each_pair's_order": {"agree": 0, "disagree": 1}}, "HSE06-D3(BJ) against r²SCAN+rVV10": {"on_each_member's_sign": {"agree": 2, "disagree": 0}, "on_each_pair's_order": {"agree": 1, "disagree": 0}, "mean_difference": -0.165, "mean_absolute_difference_as_percent_of_the_mean_size": 84.6, "mean_absolute_difference_in_changes_between_members_as_percent_of_their_mean_size": 71.4}, "rev-vdW-DF2 against r²SCAN+rVV10": {"on_each_member's_sign": {"agree": 2, "disagree": 0}, "on_each_pair's_order": {"agree": 1, "disagree": 0}, "mean_difference": -0.025, "mean_absolute_difference_as_percent_of_the_mean_size": 12.8, "mean_absolute_difference_in_changes_between_members_as_percent_of_their_mean_size": 14.3}, "RPBE against r²SCAN+rVV10": {"on_each_member's_sign": {"agree": 0, "disagree": 2}, "on_each_pair's_order": {"agree": 0, "disagree": 1}, "mean_difference": 0.74, "mean_absolute_difference_as_percent_of_the_mean_size": 379.5, "mean_absolute_difference_in_changes_between_members_as_percent_of_their_mean_size": 285.7}, "ωB97M-V on a cluster against r²SCAN+rVV10": {"on_each_member's_sign": {"agree": 2, "disagree": 0}, "on_each_pair's_order": {"agree": 1, "disagree": 0}, "mean_difference": -0.17, "mean_absolute_difference_as_percent_of_the_mean_size": 87.2, "mean_absolute_difference_in_changes_between_members_as_percent_of_their_mean_size": 28.6}}}]}